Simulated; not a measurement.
{"property": "formation energy and charge levels of a defect in a 2D semiconductor or insulator", "host": "monolayer GaSe (GaSe type)", "formula": "GaSe", "defect": "Br on a site of Se", "symbol": "Br_Se", "series": ["Atoms on a site of Se, in monolayer GaSe, with what is put in changing", "Monolayers with Br on the site of an anion, with the host changing"], "method": "Plane-wave PAW DFT in our DFT code, on a free-standing monolayer that repeats only in its plane, with no symmetry and no vibrations. r²SCAN+rVV10 made 66 rough relaxations in a cell of 48 sites at one k-point, from different sites, remade bonds, random moves and net spins, and from the lowest neutral shapes among 120 relaxations in the learned potential PET-MAD and in another. r²SCAN+rVV10 relaxed the lowest few at each charge in the main cell of 144 sites at Γ, and HSE06, which has no dispersion here, relaxed the lowest few of those, and each charge's shape at the next. r²SCAN+rVV10 also tried HSE06's lowest. rev-vdW-DF2 relaxed only r²SCAN+rVV10's lowest, or failing that HSE06's. Each of these three functionals has its own lattice, which is held. Forces were brought under 0.025 eV/Å. The charges from −2 to +2 were tried. The screened hybrid is a single point on HSE06's structure. It is r²SCAN with a share of exact exchange that follows the sheet's calculated screening, from 13% at short range to 100% at long range. Spin–orbit coupling is only in the values that name it, which are single points with any moment along the normal. Each listed charge's lowest state in the main cell was tested by our DFT code's search for lower electronic states. A charged cell is corrected to a lone defect by our own form of the dielectric-slab correction (after Komsa and others, Phys. Rev. X 4, 031044), with r²SCAN+rVV10's static polarisabilities and the far atoms' potentials.", "lab_check_and_known_error": "This kind missed its lab check for levels, sites and ionisation energies, and passed it for the type of doping. The levels were measured by tunnelling in Mo and W dichalcogenides on substrates, while these sheets are free, and are themselves uncertain by 0.1 to 0.35 eV. With spin–orbit shifts added, HSE06's one-electron levels missed 21 measured depths by 0.30 eV on average (14% of the gap, against a mark of 10%), mostly by being shallower, and ordered 87% of clearly different pairs rightly. Its charge transition levels missed 12 by 0.29 eV (15%), the screened hybrid's by 0.27 (14%), and both ordered only 55% rightly. HSE06 had the measured type of doping in 24 of 26 cases, and the site, shape or spin in 10 of 14, some of them measured on thicker crystals, and two hosts' ionisation energies missed by 3% on average. Before doubtful measurements were set aside those were 25 of 29, 10 of 15 and, for three hosts, 6%. No formation energy was checked against a measurement. In r²SCAN+rVV10, and mostly in Mo and W dichalcogenides, a cell about twice as large moved formation energies and levels by 0.02 eV on average (under 1% of the mean energy or gap), though a shallow carrier's can move by 0.2. In that functional VASP repeated 49 formation energies to 0.02 eV on average (0.7% of their mean size), and 99 levels to under 0.01 eV (0.3% of the gap). In 59 cases from across this kind, a search with three times the starts found an HSE06 state that was over 0.1 eV lower (4% of a typical gap) at 10 of 195 charges, by up to 0.85 eV, though at none in a Mo or W dichalcogenide.", "definitions": "A defect counts as named while its guests stay near their sites and no other atom leaves its own by most of a bond. Other defects of the same atoms, such as swaps, weren't searched in full. Charge transition levels are thermodynamic, between the lowest shapes and spins found at each charge, and include the weakly screened energy of charging a sheet in vacuum. Of the band gaps, only the screened hybrid's and G₀W₀'s have that energy too, so a level just beyond another method's edge (a negative depth) can be inside a free sheet's gap. The screened hybrid's depths can be a few tenths of an eV too large, as its gap is mostly wider than G₀W₀'s and lacks spin–orbit coupling. A substrate or a dielectric would narrow the gap, and make donors and acceptors shallower. A carrier spreads over the cell if its mean weight on the outer half of the atoms is over 60% of that on all. A charge that is only such a carrier isn't counted, and a method that doesn't hold a charge has no value for its levels. A defect that is positive at mid-gap acts as a donor, and one that is negative as an acceptor, while a neutral one may still be a deep trap. There two charges are given where a level lies within 0.1 eV, and a neutral defect's spread carrier counts as given up. The screening length is 2π times the in-plane polarisability. One-electron levels are Kohn–Sham eigenvalues above that method's valence band, aligned by the far atoms with no charge correction. They're among the ten bands on either side of the last filled one, less those that spread over the cell. Without spin or spin–orbit coupling each holds two electrons. HSE06's solid reservoirs have r²SCAN+rVV10's cells, which are scaled to its own minimum unless they hold layers, chains or molecules. In a limit that is rich in one of the host's elements, the monolayer sets the other's, and no further compound is considered. A method in which the monolayer is unstable against its elements has no such limits. Heights count from the bent sheet, and nearest atoms are in Å from the defect's middle, with z along the normal. Moments are Hirshfeld's. A small v is a vacancy.", "notes": ["At the charge +2, r²SCAN+rVV10 didn't hold a further hole at the defect.", "In r²SCAN+rVV10 the level to the charge -2 lies well inside the conduction band, and isn't listed."], "host_values": {"lattice_constants_Å": {"HSE06": [3.776], "r²SCAN+rVV10": [3.751], "rev-vdW-DF2": [3.793]}, "bonds_in_HSE06_Å": {"Ga–Ga": [2.46], "Ga–Se": [2.47]}, "band_gap_eV": {"HSE06": 2.85, "screened hybrid": 3.74, "r²SCAN+rVV10": 2.59, "rev-vdW-DF2": 1.86, "r²SCAN+rVV10 with spin–orbit coupling": 2.57, "G₀W₀ from r²SCAN, on HSE06's structure": 3.68}, "valence_band_from_the_vacuum_eV": {"HSE06": -6.31, "screened hybrid": -6.79, "r²SCAN+rVV10": -6.08, "rev-vdW-DF2": -6.02, "r²SCAN+rVV10 with spin–orbit coupling": -6.06}, "static_screening_length_in_r²SCAN+rVV10_Å": 37.5, "carriers_trapped_by_the_perfect_sheet": {"about": "In the same cells and methods, the sheet with no defect was searched for a pair of holes or of electrons that traps itself, from joined atoms and broken bonds, and in HSE06 for a single carrier, from a few distortions. A positive depth means that they are lower trapped than in the band, and a negative one that the state is metastable. No barrier to trapping was calculated, and none of this was checked against a measurement.", "states": [{"carriers": "two electrons", "structure_in_HSE06": "One Ga lies 0.44 Å inwards and 0.91 Å sideways from a site of Ga, with 2 Ga at 2.42 and 2.65 Å and 2 Se at 2.49 Å. From it, that site's other neighbours are 1 Se at 3.48 Å. One Ga lies 0.45 Å inwards and 0.92 Å sideways from a site of Ga, with 2 Ga at 2.42 and 2.65 Å and 2 Se at 2.48 and 2.50 Å. From it, that site's other neighbours are 1 Se at 3.50 Å. Those two sites are 4.51 Å apart.", "transition": "(0/-2)", "below_the_conduction_band_eV": {"HSE06": -0.55, "screened hybrid": -0.11, "r²SCAN+rVV10": -0.57}}, {"carriers": "a hole", "structure_in_HSE06": "No bond is made or broken. The largest moment is 0.08 μB, on Se.", "transition": "(+1/0)", "above_the_valence_band_eV": {"HSE06": -0.27, "screened hybrid": 0.17}}, {"carriers": "two holes", "structure_in_HSE06": "Of the host's atoms, these have drawn apart: Ga–Ga from 2.46 to 4.26 Å.", "transition": "(+2/0)", "above_the_valence_band_eV": {"HSE06": -0.57, "screened hybrid": -0.21, "r²SCAN+rVV10": -0.91}}]}, "formation_energy_eV_per_formula_unit": {"HSE06": -1.42, "r²SCAN+rVV10": -1.26, "rev-vdW-DF2": -1.06}}, "formation_energy_when_neutral_eV": {"from solid Br (Cmce) and solid Se (P3_121)": {"HSE06": 1.47, "r²SCAN+rVV10": 1.45, "rev-vdW-DF2": 1.27}, "on the two limits": "They are lower bounds, since a guest's own compounds with the host's elements may form first, which can raise them by several eV.", "Ga-rich, with Br from solid Br (Cmce)": {"HSE06": 0.05, "r²SCAN+rVV10": 0.19, "rev-vdW-DF2": 0.21}, "Se-rich, with Br from solid Br (Cmce)": {"HSE06": 1.47, "r²SCAN+rVV10": 1.45, "rev-vdW-DF2": 1.27}}, "charge_with_the_Fermi_level_at_mid_gap": {"HSE06": "+1", "screened hybrid": "+1", "r²SCAN+rVV10": "+1", "rev-vdW-DF2": "+1"}, "charges_stable_within_the_gap": {"HSE06": [1, 0, -1], "screened hybrid": [1, 0, -1]}, "charge_transition_levels": [{"transition": "(+1/0)", "from_the_vacuum_eV": {"HSE06": -4.39, "screened hybrid": -4.46, "r²SCAN+rVV10": -4.43, "rev-vdW-DF2": -4.54, "r²SCAN+rVV10 with spin–orbit coupling": -4.42}, "above_the_valence_band_eV": {"HSE06": 1.93, "screened hybrid": 2.34, "r²SCAN+rVV10": 1.66, "rev-vdW-DF2": 1.48, "r²SCAN+rVV10 with spin–orbit coupling": 1.63}, "below_the_conduction_band_eV": {"HSE06": 0.92, "screened hybrid": 1.4, "r²SCAN+rVV10": 0.93, "rev-vdW-DF2": 0.38, "r²SCAN+rVV10 with spin–orbit coupling": 0.94}}, {"transition": "(0/-1)", "from_the_vacuum_eV": {"HSE06": -4.13, "screened hybrid": -4.11, "r²SCAN+rVV10": -4.16, "rev-vdW-DF2": -4.42, "r²SCAN+rVV10 with spin–orbit coupling": -4.16}, "above_the_valence_band_eV": {"HSE06": 2.18, "screened hybrid": 2.69, "r²SCAN+rVV10": 1.92, "rev-vdW-DF2": 1.59, "r²SCAN+rVV10 with spin–orbit coupling": 1.9}, "below_the_conduction_band_eV": {"HSE06": 0.67, "screened hybrid": 1.05, "r²SCAN+rVV10": 0.67, "rev-vdW-DF2": 0.27, "r²SCAN+rVV10 with spin–orbit coupling": 0.67}}], "agreement_of_the_methods": "HSE06, r²SCAN+rVV10 and rev-vdW-DF2 agree on the sign of the formation energy from the elements, and span 0.20 eV, or 14% of the largest. HSE06, screened hybrid, r²SCAN+rVV10 and rev-vdW-DF2 agree on its charge at mid-gap. From the vacuum, the 4 functionals' (+1/0) levels span 0.15 eV, or 5% of HSE06's gap. From the vacuum, the 4 functionals' (0/-1) levels span 0.31 eV, or 11% of HSE06's gap.", "states": [{"charge": 1, "method": "HSE06", "net_spin_μB": 0, "structure": "One Br lies 0.10 Å inwards from a site of Se, with 3 Ga at 2.65 Å.", "Bader_charges_e": ["Br -0.55"], "one_electron_levels_in_the_gap_eV": {"HSE06": ["2.65: empty, 61% on Ga, 32% on Se, 7% on Br"], "r²SCAN+rVV10 with spin–orbit coupling": ["2.26 (×2): empty"]}, "charge_correction_eV": 0.73, "nearest_atoms": ["Br 0.00 0.00 2.25", "Ga 2.09 1.20 1.14", "Ga 0.00 -2.41 1.14", "Ga -2.09 1.21 1.14", "Se 1.89 3.28 2.38", "Se -1.89 -3.28 2.39", "Se 3.79 0.00 2.39", "Se -3.79 0.00 2.39", "Se -1.89 3.28 2.39", "Se 1.89 -3.28 2.38"]}, {"charge": 0, "method": "HSE06", "net_spin_μB": 1, "structure": "One Br lies 0.06 Å inwards and 0.10 Å sideways from a site of Se, with 2 Ga at 2.52 Å. From it, that site's other neighbours are 1 Ga at 3.48 Å.", "largest_moments_μB": ["Ga 0.29", "Ga 0.10", "Se 0.07", "Ga 0.06", "Ga 0.06", "Se 0.05", "Se 0.05"], "Bader_charges_e": ["Br -0.55"], "one_electron_levels_in_the_gap_eV": {"HSE06": ["1.58: up, filled, 63% on Ga, 35% on Se", "2.54: down, empty, 62% on Ga, 36% on Se"], "r²SCAN+rVV10 with spin–orbit coupling": ["1.41: filled", "2.13: empty"]}, "nearest_atoms": ["Br 0.00 0.00 2.29", "Ga 0.06 -2.26 1.17", "Ga -1.93 1.18 1.17", "Ga 2.76 1.60 0.90", "Se -1.83 -3.24 2.37", "Se -3.72 0.04 2.37", "Se -1.80 3.31 2.37", "Se 1.97 -3.21 2.36", "Se 3.89 0.03 2.43", "Se 1.97 3.35 2.43"], "next_states_found": [{"higher_by_eV": {"HSE06": 0.15}, "net_spin_μB": 1, "structure": "One Br lies 0.36 Å outwards and 0.39 Å sideways from a site of Se, with 2 Ga at 2.55 Å. From it, that site's other neighbours are 1 Ga at 3.13 Å."}]}, {"charge": -1, "method": "HSE06", "net_spin_μB": 0, "structure": "One Br lies 1.10 Å outwards and 0.75 Å sideways from a site of Se, with 1 Ga at 2.42 Å. From it, that site's other neighbours are 2 Ga at 3.34 Å. Of the host's atoms, these have drawn together: Ga–Ga from 3.78 to 2.67 Å.", "Bader_charges_e": ["Br -0.58"], "one_electron_levels_in_the_gap_eV": {"HSE06": ["0.05: filled, 64% on Se, 36% on Ga", "0.17: filled, 64% on Se, 35% on Ga", "0.93: filled, 57% on Ga, 34% on Se, 8% on Br"], "r²SCAN+rVV10 with spin–orbit coupling": ["0.04 (×2): filled", "0.16 (×2): filled", "0.88 (×2): filled"]}, "charge_correction_eV": 0.75, "nearest_atoms": ["Br 0.00 -0.37 3.53", "Ga 1.33 1.56 1.16", "Ga -1.34 1.57 1.16", "Ga 0.00 -1.84 1.60", "Se 3.47 0.44 2.31", "Se -3.47 0.44 2.31", "Se 1.96 -3.06 2.45", "Se -1.96 -3.05 2.45", "Se 1.83 3.70 2.35", "Se -1.84 3.71 2.35"], "next_states_found": [{"higher_by_eV": {"HSE06": 0.22}, "net_spin_μB": 0, "structure": "One Ga lies 0.51 Å inwards and 1.25 Å sideways from a site of Ga, with 3 Ga at 2.44 and 2.87 (×2) Å and 2 Se at 2.58 Å. One Br lies 0.11 Å sideways from a site of Se, with 2 Ga at 2.51 Å. Those two sites are 2.47 Å apart."}]}], "lowest_neutral_shapes_of_the_search": [{"method": "r²SCAN+rVV10, roughly, in the small cell", "above_the_lowest_eV": 0.0, "net_spin_μB": 1, "structure": "One Br lies 0.07 Å inwards and 0.05 Å sideways from a site of Se, with 2 Ga at 2.52 Å. From it, that site's other neighbours are 1 Ga at 3.42 Å."}, {"method": "r²SCAN+rVV10, roughly, in the small cell", "above_the_lowest_eV": 0.17, "net_spin_μB": 1, "structure": "One Br lies 0.39 Å outwards and 0.39 Å sideways from a site of Se, with 2 Ga at 2.55 Å. From it, that site's other neighbours are 1 Ga at 3.11 Å."}], "run_times": ["r²SCAN+rVV10 single point in our DFT code (48 atoms): 17 s on 4 vCPUs (AMD EPYC).", "r²SCAN+rVV10 rough relaxations of the search, up to eight in turn, in our DFT code, 15 runs (48 atoms): 83 to 5,736 s each on 4 vCPUs (AMD EPYC, Intel Xeon).", "relaxations with a learned potential, and not DFT (48 atoms): 8 s on one shared H100.", "relaxations with the learned potential PET-MAD, and not DFT (48 atoms): 125 s on 16 vCPUs (AMD EPYC).", "r²SCAN+rVV10 single point in our DFT code, 5 runs (144 atoms): 64 to 264 s each on 16 vCPUs (AMD EPYC, Intel Xeon).", "r²SCAN+rVV10 relaxation in our DFT code, 10 runs (144 atoms): 159 to 727 s each on 16 vCPUs (AMD EPYC, Intel Xeon).", "HSE06 single point in our DFT code (144 atoms): 14 s on one H200.", "HSE06 relaxation in our DFT code, 9 runs (144 atoms): 15 to 37 s each on one H100.", "HSE06 search for a lower electronic state in our DFT code, 3 runs (144 atoms): 44 to 53 s each on one H100.", "r²SCAN+rVV10 search for a lower electronic state in our DFT code, 3 runs (144 atoms): 272 to 724 s each on 16 vCPUs (Intel Xeon).", "screened hybrid single point in our DFT code (144 atoms): 48 s on one H200.", "screened hybrid single point with a search for a lower electronic state in our DFT code, 3 runs (144 atoms): 62 to 140 s each on one H100.", "rev-vdW-DF2 single point in our DFT code (144 atoms): 47 s on 16 vCPUs (AMD EPYC).", "rev-vdW-DF2 relaxation with a search for a lower electronic state in our DFT code, 3 runs (144 atoms): 192 to 391 s each on 16 vCPUs (Intel Xeon).", "r²SCAN+rVV10 spin–orbit single point in our DFT code (144 atoms): 16 s on one H200.", "r²SCAN+rVV10 spin–orbit single point with a search for a lower electronic state in our DFT code, 3 runs (144 atoms): 17 to 47 s each on one H100."]}